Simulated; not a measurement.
{"material": "Cu(001) on Ti-ended Ti₃AlC₂(0001) (312 MAX structure)", "family": "metal films on conducting carbides and nitrides", "design": {"metal": "Cu(001)", "substrate": "Ti3AlC2(0001):Ti"}, "interface": "Cu(001) on Ti-ended Ti₃AlC₂(0001) (312 MAX structure)", "metal_structure": "fcc", "model": "A clean film on a clean face, at 0 K. It is strained to a common cell with at least six of its atoms to a layer, and never to a smaller one or a multiple of that, even where the two lattices match, so it usually meets the face at many different sites. The work of adhesion is the work to part them, or twice the metal's surface energy if that is less. The contact angle follows from it by the Young–Dupré equation.", "method": "r²SCAN+rVV10 with PAW at 450 eV, in the DFT code. The learned potential PET-MAD searched for the face's reconstruction and the film's placing, and DFT relaxed the lowest that it found, with the ceramic's lower half held and the film's outer layers rigid. There is no dipole correction. Each material's crystal and surface energy, and an insulator's band edges, were calculated once beforehand, and aren't among this design's timed runs.", "check_against_measurements": {"summary": "The work of adhesion was compared with published wetting, mostly read at second hand (Samsonov 1980, Xiao 1996, Nicholas 1998, Frage 2002, and others). Nearly all is of liquid drops, whose works were divided by 0.78, the median ratio of the liquids' measured tensions to the calculated surface energies. Only six pairs on these crystals were scored, too few for a verdict. Changes between Ag, Cu, Co and Ni on TiN were 0.89 J/m² off, against 1.68 for predicting none. The one change of substrate was 2.7 J/m² off, against a single doubtful angle for Co on ZrN, so the least change is supported only for a change of metal. On TiN and TiC, Ag, Cu, Co and Sn came out 0.5 to 1.2 J/m² too high. Pairs that reacted in the laboratory or were disputed were left out, though some are allowed here, such as Co on TiC. The angle was not scored, and the height is unchecked. Those six are all on the rock salt structure. Two that were found later, Cu on Mo₂C and Ag on Ti₂SnC, were missed by 0.1 and 0.2 J/m². The second was calculated to wet fully, so its value is just twice silver's surface energy. The other structures are unchecked, as are films of Sb, Bi and compounds.", "properties": {"work of adhesion": {"bar": "missed, with an error in a change of 1.30 J/m² where at most 0.45 was allowed, on 4 independent changes where 8 were needed", "least_change_taken_as_resolved": "1.5 J/m²"}}}, "warnings": ["This face's ending names its highest atoms, or an ionic crystal's highest cation, which needn't make up its whole outer plane."], "caution": "Some of these results are doubtful; see the notes after them.", "work_of_adhesion_J_per_m2": 4.04, "work_to_part_J_per_m2": 4.21, "work_to_part_before_sides_relax_J_per_m2": 4.28, "work_to_part_by_PET_MAD_J_per_m2": 3.9, "given_back_as_sides_relax_J_per_m2": {"film": 0.04, "ceramic": 0.04}, "contact_angle_degrees": 0, "metal_surface_energy_J_per_m2": 2.02, "ceramic_surface_energy_mean_of_both_faces_J_per_m2": 2.29, "first_layer_above_highest_ceramic_atom_angstrom": 2.14, "first_layer_to_nearest_ceramic_atom": {"Cu–Ti": {"least_angstrom": 2.56, "mean_angstrom": 2.6, "film_atoms": 6, "film_atoms_near_the_least": 6, "near_means_within_angstrom": 0.35}, "Cu–C": {"least_angstrom": 3.28, "mean_angstrom": 3.4, "film_atoms": 6, "film_atoms_near_the_least": 6, "near_means_within_angstrom": 0.35}, "Cu–Al": {"least_angstrom": 9.15, "mean_angstrom": 9.23, "film_atoms": 6, "film_atoms_near_the_least": 6, "near_means_within_angstrom": 0.35}}, "in_the_top_angstrom_of_a_cell_of_the_bare_face": "1 Ti", "area_angstrom2": 40.6, "film_principal_strains": [0.0538, 0.014], "angle_as_laid_between_film_shortest_in_plane_bond_and_face_shortest_repeat_degrees": 0.0, "k_mesh": [5, 3, 1], "crystals": ["Ti₃AlC₂ is indexed in P63/mmc, with a = 3.064 Å, c = 18.600 Å, as DFT relaxed it. It started from the Materials Project's entry mp-3747, which PET-MAD relaxed first."], "structure_relaxed_by_PET_MAD": {"cell_angstrom": [[4.596, -2.653, 0.0], [1.532, 7.96, 0.0], [0.0, 0.0, 34.687]], "elements": ["Ti", "Ti", "Ti", "Ti", "Ti", "C", "C", "C", "C", "C", "Ti", "Ti", "Ti", "Ti", "Ti", "C", "C", "C", "C", "C", "Ti", "Ti", "Ti", "Ti", "Ti", "Al", "Al", "Al", "Al", "Al", "Ti", "Ti", "Ti", "Ti", "Ti", "C", "C", "C", "C", "C", "Ti", "Ti", "Ti", "Ti", "Ti", "C", "C", "C", "C", "C", "Ti", "Ti", "Ti", "Ti", "Ti", "Al", "Al", "Al", "Al", "Al", "Cu", "Cu", "Cu", "Cu", "Cu", "Cu", "Cu", "Cu", "Cu", "Cu", "Cu", "Cu", "Cu", "Cu", "Cu", "Cu", "Cu", "Cu", "Cu", "Cu", "Cu", "Cu", "Cu", "Cu"], "positions_angstrom": [[4.588, 0.859, 21.827], [3.079, -1.754, 21.827], [1.544, 0.873, 21.795], [3.096, 3.567, 21.801], [1.519, 6.144, 21.8], [1.527, 4.401, 20.723], [4.601, -0.892, 20.722], [3.068, 1.774, 20.741], [4.608, 4.43, 20.723], [1.526, -0.898, 20.74], [3.066, 5.305, 19.432], [1.534, 2.649, 19.431], [4.594, 2.646, 19.432], [0.001, -0.006, 19.431], [3.063, -0.004, 19.435], [4.595, 0.879, 18.132], [3.064, -1.773, 18.132], [1.534, 0.878, 18.131], [3.065, 3.533, 18.131], [1.532, 6.185, 18.131], [1.531, 4.417, 17.055], [4.595, -0.89, 17.056], [3.063, 1.764, 17.054], [4.596, 4.418, 17.055], [1.531, -0.89, 17.054], [3.063, 5.306, 14.765], [1.53, 2.653, 14.766], [4.594, 2.652, 14.765], [-0.002, -0.0, 14.766], [3.063, -0.001, 14.765], [1.532, 4.422, 12.473], [4.596, -0.884, 12.473], [3.064, 1.769, 12.473], [4.596, 4.422, 12.473], [1.532, -0.884, 12.473], [4.596, 0.884, 11.401], [4.596, 6.191, 11.401], [1.532, 0.884, 11.401], [3.064, 3.538, 11.401], [1.532, 6.191, 11.401], [3.064, 5.307, 10.104], [1.532, 2.653, 10.104], [4.596, 2.653, 10.104], [4.596, -2.653, 10.104], [3.064, 0.0, 10.104], [1.532, 4.422, 8.824], [4.596, -0.884, 8.824], [3.064, 1.769, 8.824], [4.596, 4.422, 8.824], [1.532, -0.884, 8.824], [4.596, 0.884, 7.735], [4.596, 6.191, 7.735], [1.532, 0.884, 7.735], [3.064, 3.538, 7.735], [1.532, 6.191, 7.735], [3.064, 5.307, 5.5], [1.532, 2.653, 5.5], [4.596, 2.653, 5.5], [6.128, 5.307, 5.5], [3.064, -0.0, 5.5], [4.97, -1.1, 23.993], [6.26, 1.067, 23.974], [7.599, 3.256, 23.959], [7.386, -2.495, 23.957], [4.046, 2.405, 23.959], [5.271, 4.658, 23.973], [3.231, -1.578, 25.725], [4.515, 0.645, 25.726], [5.802, 2.855, 25.682], [5.55, -2.902, 25.657], [6.822, -0.701, 25.656], [8.089, 1.509, 25.681], [5.03, -1.133, 27.406], [6.306, 1.078, 27.406], [7.583, 3.289, 27.406], [7.328, -2.46, 27.406], [4.008, 2.405, 27.406], [5.285, 4.616, 27.406], [3.242, -1.576, 29.187], [4.519, 0.636, 29.187], [5.796, 2.847, 29.187], [5.54, -2.902, 29.187], [6.817, -0.691, 29.187], [8.094, 1.52, 29.187]]}, "structure_relaxed_by_DFT": {"cell_angstrom": [[4.596, -2.653, 0.0], [1.532, 7.96, 0.0], [0.0, 0.0, 34.687]], "elements": ["Ti", "Ti", "Ti", "Ti", "Ti", "C", "C", "C", "C", "C", "Ti", "Ti", "Ti", "Ti", "Ti", "C", "C", "C", "C", "C", "Ti", "Ti", "Ti", "Ti", "Ti", "Al", "Al", "Al", "Al", "Al", "Ti", "Ti", "Ti", "Ti", "Ti", "C", "C", "C", "C", "C", "Ti", "Ti", "Ti", "Ti", "Ti", "C", "C", "C", "C", "C", "Ti", "Ti", "Ti", "Ti", "Ti", "Al", "Al", "Al", "Al", "Al", "Cu", "Cu", "Cu", "Cu", "Cu", "Cu", "Cu", "Cu", "Cu", "Cu", "Cu", "Cu", "Cu", "Cu", "Cu", "Cu", "Cu", "Cu", "Cu", "Cu", "Cu", "Cu", "Cu", "Cu"], "positions_angstrom": [[4.579, 0.864, 21.797], [3.071, -1.749, 21.798], [1.538, 0.878, 21.766], [3.085, 3.566, 21.784], [1.515, 6.155, 21.785], [1.524, 4.413, 20.711], [4.594, -0.886, 20.7], [3.06, 1.777, 20.719], [4.598, 4.43, 20.711], [1.521, -0.889, 20.719], [3.061, 5.309, 19.416], [1.53, 2.655, 19.42], [4.591, 2.65, 19.416], [-0.005, -0.004, 19.42], [3.059, -0.0, 19.411], [4.591, 0.884, 18.13], [3.06, -1.769, 18.13], [1.528, 0.884, 18.127], [3.061, 3.538, 18.128], [1.528, 6.19, 18.128], [1.528, 4.422, 17.053], [4.592, -0.884, 17.053], [3.06, 1.77, 17.052], [4.593, 4.423, 17.053], [1.527, -0.884, 17.052], [3.064, 5.309, 14.765], [1.532, 2.655, 14.765], [4.595, 2.655, 14.765], [-0.0, 0.002, 14.765], [3.063, 0.002, 14.765], [1.532, 4.422, 12.473], [4.596, -0.884, 12.473], [3.064, 1.769, 12.473], [4.596, 4.422, 12.473], [1.532, -0.884, 12.473], [4.596, 0.884, 11.401], [4.596, 6.191, 11.401], [1.532, 0.884, 11.401], [3.064, 3.538, 11.401], [1.532, 6.191, 11.401], [3.064, 5.307, 10.104], [1.532, 2.653, 10.104], [4.596, 2.653, 10.104], [4.596, -2.653, 10.104], [3.064, 0.0, 10.104], [1.532, 4.422, 8.824], [4.596, -0.884, 8.824], [3.064, 1.769, 8.824], [4.596, 4.422, 8.824], [1.532, -0.884, 8.824], [4.596, 0.884, 7.735], [4.596, 6.191, 7.735], [1.532, 0.884, 7.735], [3.064, 3.538, 7.735], [1.532, 6.191, 7.735], [3.064, 5.307, 5.5], [1.532, 2.653, 5.5], [4.596, 2.653, 5.5], [6.128, 5.307, 5.5], [3.064, -0.0, 5.5], [4.983, -1.11, 23.953], [6.266, 1.062, 23.955], [7.597, 3.236, 23.936], [7.39, -2.498, 23.914], [4.061, 2.415, 23.936], [5.275, 4.654, 23.955], [3.236, -1.573, 25.672], [4.514, 0.636, 25.672], [5.803, 2.844, 25.65], [5.556, -2.912, 25.611], [6.829, -0.704, 25.611], [8.095, 1.512, 25.65], [5.032, -1.137, 27.334], [6.309, 1.074, 27.334], [7.586, 3.285, 27.334], [7.33, -2.464, 27.334], [4.011, 2.401, 27.334], [5.288, 4.612, 27.334], [3.245, -1.579, 29.114], [4.522, 0.632, 29.114], [5.798, 2.843, 29.114], [5.543, -2.906, 29.114], [6.82, -0.695, 29.114], [8.096, 1.516, 29.114]]}, "work_of_adhesion_is_capped": "The calculated work to part is larger than the metal's own work of cohesion, so the work of adhesion is the latter. The work to part is the interface's, and a margin of under about 0.1 J/m² doesn't settle which would break first.", "notes_on_the_results": {"known_limit": "The work to part is the strained film's, while the metal's surface energy is the unstrained one. The contact angle, the cap on the work of adhesion and any interface energy therefore mix the two, and may be biased where the strain changes the film's area by over 5%, as it does in this cell. The size of that bias wasn't calculated. "}, "run_times": ["search of a film's placings with PET-MAD (84 atoms): 55 s on 16 vCPUs (AMD EPYC).", "r²SCAN+rVV10 relaxation of a slab, 5 runs (24 to 84 atoms): 41 to 150 s each on 16 vCPUs (AMD EPYC, Intel Xeon)."]}